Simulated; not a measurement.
{"formula": "MgGeIrO6", "space_group": "P-31c", "property": "electronic permittivity and Born charges", "method": {"name": "HSE06 perturbation theory, with the ions held, on the structure from r²SCAN, in its magnetic order and averaged over that order's domains", "program": "dft", "known_error": "In our tests of HSE06 on 15 magnetic insulators, beside four in which it gave no value or didn't finish, the electronic permittivity was typically 6% from the measured one, and no crystal's mean error was much over 10%, except in two compounds of Eu, whose values were 20 and 51% too high, but no tested crystal had a moment on a 4d or 5d metal."}, "notes": ["The indices and the reflectance, at normal incidence, hold well below the gap and above the vibrations, and the polarisability is by Clausius and Mossotti's relation. A single permittivity is a mean over directions, and the single index and the reflectance follow from the mean electronic permittivity. The principal indices are listed lowest first, and the birefringence is their spread.", "Tensors have x along a and y in the plane of a and b, and a Born tensor is that of the atom at its site's listed position, with a row for each direction of the field.", "The structure's stability wasn't tested in HSE06.", "The values leave out spin–orbit coupling.", "The remaining notes are on the crystal's structure and ground state.", "The magnetic orders were compared without spin–orbit coupling, which is strong on Ir, and can change which is lowest.", "r²SCAN can choose the wrong magnetic order, or give one to a crystal that really has none."], "caution": "Some of these results are doubtful; see the notes after them.", "values": {"electronic_permittivity": 7.06, "refractive_index": 2.66, "principal_refractive_indices": [2.224, 2.849, 2.849], "birefringence": 0.626, "reflectance_below_the_gap": 0.205, "electronic_polarisability_Å3_per_formula_unit": 15.3, "electronic_permittivity_tensor": [[8.12, 0, 0], [0, 8.12, 0], [0, 0, 4.94]], "born_charges_e": [{"site": "Mg", "mean": 2.68, "tensor": [[2.24, -1.01, 0], [1.01, 2.24, 0], [0, 0, 3.58]]}, {"site": "Ge", "mean": 4.53, "tensor": [[6.61, 0, 0], [0, 6.61, 0], [0, 0, 0.36]]}, {"site": "Ir", "mean": 6.36, "tensor": [[7.13, 0, 0], [0, 7.13, 0], [0, 0, 4.82]]}, {"site": "O", "mean": -2.26, "tensor": [[-3.44, -0.64, 0.69], [-1.07, -1.89, 0.26], [0.93, -0.08, -1.46]]}]}, "structure": {"cell": {"a": 4.978, "c": 8.902}, "sites": [["Mg", "2b", 0, 0, 0], ["Ge", "2c", "1/3", "2/3", 0.25], ["Ir", "2d", "2/3", "1/3", 0.25], ["O", "12i", 0.0056, 0.3561, 0.1352]], "relaxed_in": "r²SCAN", "starting_structure": "a calculated one from the Alexandria database"}, "ground_state": {"method": "r²SCAN", "program": "dft", "energy_above_hull_meV_per_atom": 70, "magnetic_order": "antiferromagnetic", "kind_of_order_is_decided_in_this_method": false}, "notes_on_the_results": {"notes": ["Where the gap without exact exchange is narrow or closed, as it is here, HSE06's electronic permittivity can be far off.", "The remaining notes are on the crystal's structure and ground state.", "The magnetic order is undecided, since the states that were compared may fill their orbitals differently.", "Without a U, the gap in r²SCAN of a compound with moments on an open d shell can be several times too narrow."]}, "run_times": {"this_property": ["HSE06 single point (36 atoms, 24 k-points, spin-polarised): 90 s on 16 vCPUs (Intel Xeon).", "HSE06 DFPT permittivity and Born charges with their ground state (36 atoms, 24 k-points, further k-points of its own for the field's response, spin-polarised): 28 min on 32 vCPUs (Intel Xeon).", "Together these used 15 vCPU-hours."]}}